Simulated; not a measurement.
{"material": "A free film of rock salt (Fm-3m) MgO with (100) faces, 8 layers of cations thick, in a 2×2 cell, at its crystal's own lattice, with 2 × (HF taken up) on each face of the cell", "series": ["A free film of rock salt (Fm-3m) MgO with (100) faces, 8 layers of cations thick, in a 2×2 cell, at its crystal's own lattice, with both faces ended alike. What changes is the ending.", "A free film of a compound in the phase rock salt (Fm-3m) with (100) faces, 8 layers of cations thick, in a 2×2 cell, at its crystal's own lattice, with 2 × (HF taken up) on each face of the cell. What changes is the compound.", "A free film of rock salt (Fm-3m) MgO with (100) faces, 8 layers of cations thick, in a 2×2 cell, at its crystal's own lattice, with n × (HF taken up) on each face of the cell. What changes is the number n."], "method": "Plane-wave PAW DFT in VASP 6.6.1, with static nuclei and a 600 eV cutoff, on a neutral periodic film of Mg32O32F4H4 with 14 Å of vacuum and a dipole correction. It was cut from the crystal's r²SCAN+rVV10 structure (indexed on a cell of 4.187, 4.187 and 4.187 Å at 90.0°, 90.0° and 90.0°), with a face of 5.921 × 5.921 Å at 90.0°. Energies are on a 2×2 k-mesh that is shifted off Γ. Levels are on a 3×3 one with Γ, which can miss a band's edge, and so are HSE06's energies, as differences from r²SCAN+rVV10's. One-shot HSE06 is HSE06's energy and levels on r²SCAN+rVV10's orbitals, without self-consistency. There is no vibrational energy, substrate or electrode. The learned potential PET-MAD, with an electrostatic term of ours, relaxed 483 arrangements of a face on 1 cut of the crystal, with the inside held, and then 48 whole films. It also relaxed 4 starts made from the forms that like films take at another thickness or strain, in a smaller cell or in a like compound. With steps from PET-MAD, r²SCAN+rVV10 relaxed 4 structures, and this is the lowest that keeps the phase. The others ended +0.00, +0.10 and +0.18 eV from it. No larger cell was searched, and no other phase unless this film or a like one fell into it. Its cations were cut only as they can be in the face's smallest cell. Every atom was free, with no symmetry. The other functionals' values are single points on that structure and on its crystal's. By our own marks, a film keeps its phase if at most a twentieth of its middle layers' bonds break, as few are new, and as vectors they lie within 0.35 Å of the crystal's on average. A bond that moves by over 1.2 Å counts as broken.", "known_errors": ["We have no measured energy for this sort of ending.", "The crystals' ionisation energies in HSE06, one-shot or self-consistent, against 9 from photoemission on oxides and GaN: 7% off on average (our mark is 10%), and 3 are too large in size; the changes between them are 71% off (mark 50%), and 24 of 27 go the right way. This missed our marks.", "A search with twice the effort, from another seed, found a lower form, by over 0.02 J/m², in 3 of 34 films with an ending or moved ions that keep their phase. The largest gain was 0.09 J/m², or 8% of their mean surface energy.", "The records give the forms so found, but a film with no such start may have missed as much.", "With hydrogen on the faces, the levels depend on which of several nearly tied arrangements is lowest. In 33 of our first 94 watered films with several forms, those within 0.1 eV of each other differed by over 0.5 eV in the vacuum's step, and by up to 1.9 eV, or 30% of an ionisation energy.", "In PBEsol, Quantum ESPRESSO's energies for each area differ from VASP's by 1.1% on average, in 82 of our bare films.", "On average over the 12 of our bare MgO films that had both, one-shot HSE06 differs from self-consistent HSE06 by 0.3% in the energy for each area, +0.18 eV (+3.1%) in the ionisation energy and +0.05 eV (+1.3%) in the gap."], "thickness_at_the_crystal's_density_nm": 1.67, "r²SCAN+rVV10_phase": "Of the 144 bonds that its middle has as cut, it has broken 0, and it has made 0 new. As vectors they lie 0.02 Å from the crystal's. The coordination there is 6.0. So it keeps its phase.", "energies": {"about": "The film's energy over that of its crystal and the gases, for the area of its two faces, so it's their mean. The cell takes up 4 HF, as free molecules at 0 K.", "surface_energy_J_per_m2": {"r²SCAN+rVV10": -0.011, "r²SCAN": -0.135, "PBEsol": -0.129, "LDA": -0.169, "one-shot HSE06": -0.125}, "the_compound's_usual_phase": "rock salt (Fm-3m)", "the_film's_energy_over_that_phase's_crystal_and_the_gases_meV_per_cation": {"r²SCAN+rVV10": -1.5, "r²SCAN": -18.5, "PBEsol": -17.7, "LDA": -23.1, "one-shot HSE06": -17.1}, "coverage": "5.70 × (HF taken up) per nm²", "energy_of_the_change_from_the_bare_film_eV": {"for": "each (HF taken up)", "r²SCAN+rVV10": -1.417, "r²SCAN": -1.348, "PBEsol": -1.236, "LDA": -1.491, "one-shot HSE06": -1.209, "methods_agree_on_the_sign": "yes"}}, "r²SCAN+rVV10_stress": {"about": "The film's stress beyond its crystal's, as the mean of its two faces. It's positive where a face would shrink, and x is along the cell's first axis.", "surface_stress_N_per_m": {"xx": 2.54, "yy": 2.07, "xy": 0.0}}, "levels_eV": {"the_top's_vacuum_over_the_bottom's": {"r²SCAN+rVV10": 0.0, "r²SCAN": 0.0, "PBEsol": 0.0, "LDA": 0.0}, "about_the_edges": "Against the vacuum beside each face. The film's own edges are its last filled and first empty levels, wherever in the film they lie. The crystal's edges are those of the bulk, placed by the mean potential at the middle layers' cations, so they leave out surface states and confinement.", "the_film's_own_edges": {"r²SCAN+rVV10": {"top": {"ionisation_energy": 6.6, "electron_affinity": 1.6}, "bottom": {"ionisation_energy": 6.59, "electron_affinity": 1.6}, "gap": 5.0}, "one-shot HSE06": {"top": {"ionisation_energy": 7.38, "electron_affinity": 1.49}, "bottom": {"ionisation_energy": 7.38, "electron_affinity": 1.48}, "gap": 5.9}}, "the_crystal's_edges": {"r²SCAN+rVV10": {"top": {"ionisation_energy": 6.58, "electron_affinity": 0.83}, "bottom": {"ionisation_energy": 6.58, "electron_affinity": 0.83}, "gap": 5.75}, "one-shot HSE06": {"top": {"ionisation_energy": 7.36, "electron_affinity": 0.76}, "bottom": {"ionisation_energy": 7.36, "electron_affinity": 0.76}, "gap": 6.6}}, "change_in_the_crystal's_ionisation_energy_from_the_bare_film_as_the_faces'_mean": {"r²SCAN+rVV10": 1.12, "one-shot HSE06": 1.12, "methods_agree_on_the_sign": "yes"}}, "r²SCAN+rVV10_structure": {"about": "Coordinations are Hoppe's effective ones, with their weighted bond lengths. An anion's charge is Bader's, with its hydrogens'. A face's anions are those down to 1.2 Å under its outer layer of cations.", "space_group_within_0.05_A": "P1", "its_cut_leaves_two_like_faces": true, "the_crystal": {"coordination": 6.0, "bond_A": 2.093, "bader_charge_e": 1.67, "anions": ["4 O on 6 cations at 2.09 Å, -1.67 e"]}, "layers_of_cations_from_the_top": {"coordination": [5.2, 6.0, 6.0, 6.0, 6.0, 6.0, 6.0, 5.2], "bond_A": [2.074, 2.088, 2.095, 2.094, 2.094, 2.095, 2.088, 2.074], "bader_charge_e": [1.69, 1.67, 1.67, 1.67, 1.67, 1.67, 1.67, 1.69]}, "spacings_between_them_A": [2.173, 2.088, 2.096, 2.094, 2.096, 2.088, 2.174], "their_changes_from_the_crystal's_percent": [3.8, -0.3, 0.1, 0.0, 0.1, -0.2, 3.8], "each_face's_anions_and_any_foreign_ones_inside": {"top": ["1 F on 1 cation at 1.89 Å, -0.85 e", "1 F on 5 cations at 2.16 Å, -0.92 e", "3 O on 5 cations at 2.07 Å, -1.65 e", "1 OH2 on 1 cation at 2.03 Å, -0.02 e"], "bottom": ["1 F on 1 cation at 1.89 Å, -0.85 e", "1 F on 5 cations at 2.16 Å, -0.92 e", "3 O on 5 cations at 2.07 Å, -1.65 e", "1 OH2 on 1 cation at 2.03 Å, -0.02 e"]}, "cell_A": [[5.921, 0.0, 0.0], [0.0, 5.921, 0.0], [0.0, 0.0, 34.3]], "fractional_positions": {"H": "0.0419 0.9588 0.7956; 0.0580 0.2209 0.7800; 0.6950 0.9702 0.2200; 0.7114 0.7082 0.2044", "O": "0.0780 0.0536 0.7738; 0.7415 0.2520 0.7138; 0.7496 0.7536 0.7136; 0.2587 0.7527 0.7127; 0.0041 0.0051 0.6535; 0.0039 0.5003 0.6532; 0.5012 0.5009 0.6525; 0.5009 0.0044 0.6525; 0.7530 0.7526 0.5918; 0.2518 0.7525 0.5917; 0.7528 0.2523 0.5916; 0.2520 0.2524 0.5911; 0.5024 0.5025 0.5306; 0.5023 0.0020 0.5306; 0.0020 0.5024 0.5305; 0.0021 0.0021 0.5305; 0.7522 0.2522 0.4695; 0.7522 0.7519 0.4695; 0.2519 0.7518 0.4694; 0.2519 0.2523 0.4694; 0.5022 0.0019 0.4089; 0.0015 0.0018 0.4084; 0.5024 0.5020 0.4083; 0.0013 0.5020 0.4082; 0.2534 0.7536 0.3475; 0.2531 0.2502 0.3475; 0.7505 0.2495 0.3468; 0.7503 0.7543 0.3465; 0.4957 0.5018 0.2873; 0.0048 0.5027 0.2864; 0.0127 0.0012 0.2862; 0.6752 0.8028 0.2262", "F": "0.0469 0.4660 0.7738; 0.2613 0.2529 0.7109; 0.4929 0.0020 0.2892; 0.7059 0.2152 0.2262", "Mg": "0.9914 0.5152 0.7203; 0.9928 0.9915 0.7176; 0.5104 0.5135 0.7129; 0.5098 0.9924 0.7128; 0.7547 0.2534 0.6536; 0.2497 0.7517 0.6533; 0.7561 0.7520 0.6528; 0.2504 0.2533 0.6505; 0.5030 0.0020 0.5917; 0.5031 0.5030 0.5916; 0.0017 0.5027 0.5916; 0.0017 0.0022 0.5916; 0.2521 0.7522 0.5306; 0.7522 0.2522 0.5306; 0.7523 0.7522 0.5305; 0.2521 0.2522 0.5305; 0.5020 0.0019 0.4696; 0.0019 0.5021 0.4695; 0.0019 0.0019 0.4694; 0.5021 0.5021 0.4694; 0.7526 0.2522 0.4084; 0.7525 0.7516 0.4084; 0.2512 0.2523 0.4084; 0.2512 0.7514 0.4083; 0.5039 0.0026 0.3496; 0.9983 0.5010 0.3472; 0.5047 0.5011 0.3468; 0.9996 0.0025 0.3464; 0.2446 0.7414 0.2872; 0.2440 0.2625 0.2871; 0.7615 0.7407 0.2824; 0.7629 0.2644 0.2797"}}, "run_times": ["a crystal's r²SCAN+rVV10 relaxation in VASP, with steps from PET-MAD (2 atoms): 89 s on 8 vCPUs (AMD EPYC).", "a search of the faces with the learned potential PET-MAD, 5 runs (16 to 72 atoms): 85 to 419 s each on 16 vCPUs (AMD EPYC).", "a film's r²SCAN+rVV10 relaxation in VASP, with steps from PET-MAD (16 atoms): 178 s on 16 vCPUs (AMD EPYC).", "a film's r²SCAN+rVV10 relaxation in VASP, with steps from PET-MAD, 4 runs (72 atoms): 553 to 912 s each on 32 vCPUs (AMD EPYC, Intel Xeon).", "relaxations with the learned potential PET-MAD, 2 runs (72 atoms): 25 to 31 s each on 8 vCPUs (AMD EPYC, Intel Xeon).", "a film's single points in VASP, in r²SCAN+rVV10, r²SCAN, PBEsol and the LDA, with Bader's charges by critic2 (72 atoms): 817 s on 32 vCPUs (AMD EPYC).", "a film's one-shot HSE06 single point in VASP, after one in r²SCAN+rVV10 (72 atoms): 745 s on 32 vCPUs (AMD EPYC).", "a crystal's single points in VASP, in r²SCAN+rVV10, r²SCAN, PBEsol and the LDA, with Bader's charges by critic2, 3 runs (2 to 8 atoms): 55 to 168 s each on 8 vCPUs (AMD EPYC).", "a crystal's one-shot HSE06 single point in VASP, after one in r²SCAN+rVV10, 3 runs (2 to 8 atoms): 62 to 173 s each on 8 vCPUs (AMD EPYC).", "a film's single points in VASP, in r²SCAN+rVV10, r²SCAN, PBEsol and the LDA, with Bader's charges by critic2 (16 atoms): 164 s on 16 vCPUs (AMD EPYC).", "a film's one-shot HSE06 single point in VASP, after one in r²SCAN+rVV10 (16 atoms): 203 s on 16 vCPUs (AMD EPYC).", "a molecule's r²SCAN+rVV10 relaxation in VASP, and its single points in the other functionals (2 atoms): 496 s on 16 vCPUs (AMD EPYC)."]}